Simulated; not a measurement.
{"step": "SiH2Cl* → SiH2* + Cl*", "face": "TaSi₂(10-12)", "about": "Part of a network of reactions for the thermal atomic layer deposition of TaSi2 on itself. The slab was cut from the crystal at rev-vdW-DF2's lattice (a = 4.800, c = 6.586 Å), and is 7.6 Å thick, with its lowest 52% of atoms held and Si outermost. In rev-vdW-DF2 it had the lowest surface energy of 24 endings of 6 low-index faces that aren't polar, each in its smallest cell, at chemical potentials midway between those of the film's equilibria with its two neighbouring solids. In rev-vdW-DF2's tests of this slab with Cl, CO and an adatom, a finer k-mesh than the energies' moved an energy of adsorption by up to 0.009 eV (0.6%), a wider cell (where the site was the same) by 0.01 eV (0.7%), and more held layers by 0.06 eV (3.8%), where the percentages are of those energies' mean size.", "method": "Plane-wave PAW DFT in our DFT code. rev-vdW-DF2 made the structures and vibrations, from starts that learned potentials proposed, and r²SCAN+rVV10, optB88-vdW and RPBE are single points on those structures. optB88-vdW is close kin to rev-vdW-DF2, so their agreement shows little, and RPBE has no dispersion, so it binds large fragments too weakly. A star marks what is adsorbed. Each fragment is alone in its cell on a clean face, where a film that grows is crowded and rough. Energies are electronic, with no zero-point energy unless they say so. The slab is Ta27Si60, with its lowest 45 atoms held, in a cell of 1.53 nm² by 22.5 Å, with a dipole correction. Its k-mesh is 2×2 shifted for structures and 3×3 shifted for energies, which are extrapolated from a Gaussian smearing of 0.2 eV. Each energy had a search for lower electronic states. rev-vdW-DF2's also tested for a magnet, and the other methods have spin only where it found one. Wavenumbers are with the slab held still, so by the reduced mass the stretch of a bond to one of its atoms is too low, by up to about half where that atom is much the lighter. Reactants and products are each at their lowest found, and apart, from runs that aren't among those timed here. Atoms count as bonded within 1.22 times the sum of their covalent radii plus 0.1 Å, and hollows of different stacking aren't told apart.", "search": "The learned potential PET-MAD began 18 scans and 40 guesses with the bonds half made, and refined the lowest, which it also tried at 24 other places. Another learned potential climbed from 32 copies of the lowest tops. DFT tried 4 of the lowest paths, and a lower one may exist. Moves between sites and conformers are taken to be faster than the step. One calculator jumped between all these structures, which is the likely cause of any warning on its trajectory's energy.", "known_errors": ["Against 15 barriers of small molecules on Ru, Rh, Ir and NiAl, derived from measurements (three are those of functionals that match molecular beams, one of them RPBE), the mean absolute error was 0.41 eV (46% of the mean size) in rev-vdW-DF2, 0.50 (55%) in r²SCAN+rVV10, 0.35 (39%) in optB88-vdW and 0.16 (18%) in RPBE. On average rev-vdW-DF2 put the 7 from the gas 0.56 eV (77%) too low, the 5 splittings on the surface 0.29 eV (31%) too low and the 3 recombinations 0.28 eV (22%) too high. In rev-vdW-DF2, 29 differences between them of over 0.2 eV (0.87 on average) were 58% off, and 86% had the right sign. So rev-vdW-DF2 missed our pass mark (0.2 eV and 25%, with differences under 50% off and 85% right in sign). RPBE met it. Trends between faces are barely tested. No measured case had a halogen, a precursor or a large ligand, or was on Mo or a silicide.", "A random 162 steps were searched again on PET-MAD alone, about three times as hard and from another seed. In rev-vdW-DF2 its top was over 0.1 eV lower (about 14% of a typical barrier) in 24, and that much higher in 11. Only 10 of the lower ones were converged saddles that lead to the products, and those were at most 0.5 eV lower.", "As a test of the program alone, VASP made r²SCAN+rVV10 single points on the same structures for 1099 steps of smaller fragments without spin. Its barriers differed from our DFT code's by a mean 0.004 eV (0.6% of their mean size), and by at most 0.03."], "outcome": "The top is a saddle that was converged on DFT's forces, with a negative curvature along its mode. DFT relaxations from its two sides gave the structures before and after it. Those could stop at 0.05 eV/Å, so either may be a shelf and no true minimum.", "top_above_the_reactants_eV": {"rev-vdW-DF2": 0.22, "r²SCAN+rVV10": 0.32, "optB88-vdW": 0.16, "RPBE": 0.31, "range": "0.16 eV, 63% of their mean size (0.16 eV without RPBE)"}, "reaction_energy_eV": {"rev-vdW-DF2": -0.43, "r²SCAN+rVV10": -0.49, "optB88-vdW": -0.44, "RPBE": -0.32, "range": "0.17 eV, 40% of their mean size (0.06 eV without RPBE)", "signs": "agree"}, "rates": {"about": "By transition-state theory, at kT/h over the highest in free energy of the top and the two sides, with no tunnelling, diffusion or count of equivalent paths. Where two fragments meet, a constant is per site, and is to be multiplied by both coverages. The adsorbate's atoms vibrate harmonically on a rigid slab, with imaginary modes and those under 50 cm⁻¹ raised to that, which understates the entropy of what is loosely bound.", "°C": [200, 300, 400], "forward": {"rev-vdW-DF2_zero_point_change_to_the_top_eV": 0.02, "rev-vdW-DF2_prefactor_over_the_top_at_300_°C_per_s": "4.3e+12", "log10_rate_constant_per_s": {"rev-vdW-DF2": [10.1, 10.6, 10.9], "r²SCAN+rVV10": [8.9, 9.6, 10.1], "optB88-vdW": [10.7, 11.1, 11.3], "RPBE": [9.1, 9.7, 10.2], "range": [1.8, 1.5, 1.2], "range_without_RPBE": [1.8, 1.5, 1.2]}}, "backward": {"rev-vdW-DF2_zero_point_change_to_the_top_eV": 0.02, "rev-vdW-DF2_prefactor_over_the_top_at_300_°C_per_s": "4.6e+12", "log10_rate_constant_per_s": {"rev-vdW-DF2": [5.5, 6.7, 7.6], "r²SCAN+rVV10": [3.8, 5.3, 6.4], "optB88-vdW": [6.0, 7.2, 8.0], "RPBE": [5.7, 6.9, 7.8], "range": [2.2, 1.9, 1.6], "range_without_RPBE": [2.2, 1.9, 1.6]}}}, "in_rev-vdW-DF2": {"apart": {"SiH2Cl*": "Si to 2 Si and 2 Ta; H to 1 Ta (×2)", "Cl*": "Cl to 1 Si and 1 Ta", "SiH2*": "Si to 2 Si and 2 Ta; H to 1 Ta"}, "along_the_path": {"before": {"eV_against_the_top_on_the_structures_mesh": -0.02, "parting_Si1–Cl4_Å": 2.17, "bonded": "Si to 1 Si and 2 Ta; H to 1 Ta"}, "top": {"eV_against_the_top_on_the_structures_mesh": 0.0, "parting_Si1–Cl4_Å": 2.25, "bonded": "Si to 1 Si and 2 Ta; H to 1 Ta; Cl to 1 Si"}, "after": {"eV_against_the_top_on_the_structures_mesh": -0.37, "parting_Si1–Cl4_Å": 3.52, "bonded": "Si to 1 Si and 2 Ta; H to 1 Ta; Cl to 1 Si"}}, "at_the_top": {"bonds_to_the_slab_Å": {"Si1–Ta(s)": [2.65, 2.72], "Si1–Si(s)": [2.66], "H2–Ta(s)": [1.93], "Cl4–Si(s)": [2.7]}, "own_bonds_Å": {"Si1–H2": 1.63, "Si1–H3": 1.49, "Si1–Cl4": 2.25}, "bader_charge_e": -0.54, "bader_charges_e": {"Si1": 1.37, "H2": -0.61, "H3": -0.61, "Cl4": -0.69}, "work_function_eV": {"clean": 4.94, "with_it": 4.97}, "d_band_centre_of_the_bonded_atoms_when_clean_eV": 0.59, "largest_move_of_a_slab_atom_Å": 0.18, "wavenumbers_cm-1": "36i 96 124 200 241 332 479 592 758 1356 1460 2120", "structure_Å": "Si1 0.00 0.00 0.76; H2 1.31 -0.97 0.73; H3 -0.59 -0.56 2.01; Cl4 1.15 1.61 1.84; Ta(s) -1.37 0.18 -1.51; Ta(s) 1.64 -0.99 -1.17; Si(s) -0.89 -2.23 -0.38; Si(s) 2.56 1.53 -0.46"}}, "run_times": ["a search for a fragment's poses with the learned potential PET-MAD (91 atoms): 134 s on 16 vCPUs (AMD EPYC).", "a search for a step's saddles with the learned potential PET-MAD (91 atoms): 747 s on 16 vCPUs (AMD EPYC).", "rev-vdW-DF2 search for a saddle and its ends in our DFT code, with the learned potential PET-MAD choosing the steps, 2 runs (91 atoms): 560 to 1,057 s each on 16 vCPUs (AMD EPYC).", "rev-vdW-DF2 relaxation of a slab in our DFT code (87 atoms): 36 s on 16 vCPUs (AMD EPYC).", "rev-vdW-DF2 single point on a slab in our DFT code, with a search for lower electronic states, 3 runs (87 to 91 atoms): 24 to 469 s each on 16 vCPUs (AMD EPYC).", "r²SCAN+rVV10 single point on a slab in our DFT code, with a search for lower electronic states, 2 runs (87 to 91 atoms): 109 to 235 s each on 16 vCPUs (AMD EPYC).", "optB88-vdW single point on a slab in our DFT code, with a search for lower electronic states, 2 runs (87 to 91 atoms): 45 to 94 s each on 16 vCPUs (AMD EPYC).", "RPBE single point on a slab in our DFT code, with a search for lower electronic states, 2 runs (87 to 91 atoms): 39 to 76 s each on 16 vCPUs (AMD EPYC).", "searches for saddles and their ends with a learned potential, and not DFT (91 atoms): 19 s on one shared H100.", "rev-vdW-DF2 force constants of an adsorbate by finite differences in our DFT code (91 atoms): 462 s on 16 vCPUs (AMD EPYC)."]}